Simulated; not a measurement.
{"formula": "La2NiRh4Sb3", "space_group": "P-4m2", "property": "Bader charges", "method": {"name": "r²SCAN, with Bader's analysis of the density", "program": "our DFT code", "known_error": "In our tests on over 100 crystals, our DFT code's and VASP's mean charges of an element differed by 0.01 e in the median, and by about 0.3 e at most, in perchlorates, where our DFT code's match a calculation with all the electrons."}, "notes": ["Sites are numbered by element in the order of the structure's list, and are given only where an element's atoms differ by 0.05 e or more.", "A Bader charge is not an oxidation state: in a salt it's usually smaller, and in an alloy it also counts how the atoms share the space.", "Our own script averages the atoms' charges, and gives any maximum of the density on a bond between two like atoms of a non-metal or metalloid to those atoms.", "Electrons between the atoms, as in an electride, count as an atom's unless the density has a maximum there.", "The values leave out spin–orbit coupling.", "The remaining notes are on the crystal's structure and ground state.", "r²SCAN can give a metal moments that are too large, or that the real one lacks, and can choose the wrong order."], "caution": "The crystal's structure or ground state is in some doubt; see the notes after the results.", "values": {"mean_charges_e": {"La": 1.59, "Ni": -0.02, "Rh": -0.79, "Sb": 0.0}, "charges_of_unlike_sites_e": {"Rh1": -0.62, "Rh2": -0.62, "Rh3": -0.97}, "mean_basin_volumes_Å3": {"La": 21.8, "Ni": 14.4, "Rh": 20.7, "Sb": 21.7}}, "structure": {"cell": {"a": 4.398, "c": 10.65}, "sites": [["La", "2g", 0, 0.5, 0.2376], ["Ni", "1a", 0, 0, 0], ["Rh", "1c", 0.5, 0.5, 0.5], ["Rh", "1d", 0, 0, 0.5], ["Rh", "2g", 0, 0.5, 0.8775], ["Sb", "1b", 0.5, 0.5, 0], ["Sb", "2g", 0, 0.5, 0.6364]], "relaxed_in": "r²SCAN", "starting_structure": "a calculated one from the Alexandria database"}, "ground_state": {"method": "r²SCAN", "program": "our DFT code", "energy_above_hull_meV_per_atom": 12, "magnetic_order": "ferromagnetic", "kind_of_order_is_decided_in_this_method": false}, "notes_on_the_results": {"notes": ["The remaining notes are on the crystal's structure and ground state.", "The magnetic order is undecided, since the lowest states are too close to rank with confidence."]}, "run_times": {"this_property": ["Our DFT code, r²SCAN single point with Bader charges (10 atoms, 512 k-points, spin-polarised): 53 s on 16 vCPUs (AMD EPYC)."]}}